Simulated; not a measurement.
{"material": "Fm-3m Pt(110) on Fm-3m Co₂MnSi(110)", "family": "joints between two conductors", "design": {"substrate": "Co2MnSi", "film": "Pt", "fit": 1}, "method": "One abrupt interface between two stoichiometric slabs in vacuum, at 0 K, with the film strained to the substrate. Indices are on the axes of each space group's standard setting. Each crystal was relaxed beforehand in r²SCAN+rVV10 in VASP. The learned potential PET-MAD ranked its faces and endings, and with D3 chose the arrangement, and but for magnetic metals and some other magnets set the film's thinning and inner displacements and each slab's far face, which DFT holds as they are. r²SCAN+rVV10 in our DFT code (PAW, 480 eV, dipole correction) relaxed up to 6 Å on each side of the interface, and the same atoms of each slab alone, for up to three pairs of endings. The values are those of the pair with the highest work of separation less the cost of its two cuts, which is the potential's less what the bare slabs gain in DFT.", "check_against_measurements": {"summary": "The works were compared with published values for 30 pairs. The 6 pairs of solid elements, whose values rest on estimated surface energies, were 0.27 J/m² off (root mean square), but the 24 of a metal on a carbide, nitride or boride, mostly measured as liquid drops and then raised by 28% (the median by which the solid metals' calculated surface energies exceed their liquids' measured surface tensions), were 1.3 J/m² too high on average, and their differences hardly beat predicting none (1.15 against 1.26 J/m²). The work functions of 41 faces, nearly all of elements, were 0.31 eV off, and 0.11 eV too low on average. Works between other compounds, and the distance, are unchecked. About a fifth of the library was added after this comparison: most of its magnets, ordered alloys and semimetals, every crystal of over 24 atoms, and those with Pr, Nd or a noble gas.", "properties": {"work of separation": {"bar": "missed, with an error in a change of 1.18 J/m², against a bar of 0.45 and 1.44 for predicting no change", "least_change_taken_as_resolved": "1.45 J/m²"}, "contact potential": {"bar": "missed, with an error in a change of 0.41 eV, against a bar of 0.30 and 0.82 for predicting no change", "least_change_taken_as_resolved": "0.45 eV"}}}, "warnings": ["Nothing tests how far the two crystals would react in time, or whether this interface could be grown. Other faces, endings or oxygen contents can give very different values."], "substrate": {"formula": "Co2MnSi", "space_group": "Fm-3m", "lattice_lengths_A": [5.573, 5.573, 5.573], "face": "(110)", "cells_in_the_ending": 1, "outer_planes_before_relaxing": "Co₂MnSi, Co₂MnSi at 2.0 Å", "on_the_relaxed_bare_face": "each element's outermost atom lies at a depth of 0.0 Å for Mn, 0.1 Å for Co and 0.2 Å for Si", "bare_work_function_eV": 4.79}, "film": {"formula": "Pt", "space_group": "Fm-3m", "lattice_lengths_A": [3.935, 3.935, 3.935], "face": "(110)", "cells_in_the_ending": 1, "outer_planes_before_relaxing": "Pt, Pt at 1.4 Å, Pt at 2.8 Å", "note": "The lattice lengths are the unstrained crystal's, and the bare levels the strained film's.", "bare_work_function_eV": 5.43}, "fit": "2 cells of Pt(110) on 1 of Co₂MnSi(110), with [001] along [1-10], in 22.0 Å² and 42 atoms; the film is strained by +0.1% and +0.1% in the plane and +0.1% along its normal", "values": {"work_of_separation_J_per_m2": 4.7, "shortest_distance_across_A": 2.45, "contact_potential_eV": 0.64}, "standard_errors": {}, "definitions": {"work_of_separation_J_per_m2": "The energy to part the interface into two relaxed slabs, with the film still strained.", "shortest_distance_across_A": "The shortest distance between an atom of the substrate and one of the film.", "contact_potential_eV": "The film's work function less the substrate's, on the bare faces that join."}, "search": ["the learned potential PET-MAD, with D3's dispersion, relaxed 32 placings, and has a work of separation of 4.49 J/m² for this one", "Co₂MnSi ends, before relaxing and in one cell of its face, in Co₂MnSi, Co₂MnSi at 2.0 Å", "the potential has no spin, and was given Ni in place of Co", "in the search, ferromagnetic Co₂MnSi kept its bulk's structure throughout"], "other_endings": [], "bonding": "shortest distance across 2.45 Å (Pt–Si, the film's atom first); contacts within 1.17 times their covalent radii and 0.7 Å of both atoms' shortest: Pt–Si 9.1 per nm² at 2.45 Å, Pt–Mn 9.1 per nm² at 2.49 Å, Pt–Co 18.2 per nm² at 2.75–2.76 Å", "structure": {"cell_A": [[3.941, 0.0, 0.0], [0.0, 5.573, 0.0], [0.0, 0.0, 35.84]], "symbols": "Co Co Mn Si Co Co Mn Si Co Co Mn Si Co Co Mn Si Co Co Mn Si Co Co Mn Si Pt Pt Pt Pt Pt Pt Pt Pt Pt Pt Pt Pt Pt Pt Pt Pt Pt Pt", "substrate_atoms": 24, "positions_from_the_learned_potential_A": [[0.0, 4.18, 6.52], [0.0, 1.39, 6.52], [1.97, 2.79, 6.52], [1.97, 0.0, 6.52], [1.97, 1.39, 8.49], [1.97, 4.18, 8.49], [0.0, 0.0, 8.49], [0.0, 2.79, 8.49], [0.0, 4.18, 10.46], [0.0, 1.39, 10.46], [1.97, 2.79, 10.46], [1.97, 0.0, 10.46], [1.97, 1.39, 12.43], [1.97, 4.18, 12.43], [0.0, 0.0, 12.43], [0.0, 2.79, 12.43], [0.0, 4.18, 14.4], [0.0, 1.39, 14.4], [1.97, 2.79, 14.4], [1.97, 0.0, 14.4], [1.97, 1.39, 16.37], [1.97, 4.18, 16.37], [0.0, 0.0, 16.37], [0.0, 2.79, 16.37], [0.0, 1.41, 29.32], [1.97, 2.8, 28.15], [3.94, 4.2, 26.64], [1.97, 2.8, 25.26], [3.94, 1.41, 23.9], [1.96, 2.8, 22.5], [3.93, 1.4, 21.1], [1.96, 2.79, 19.7], [3.93, 1.4, 18.33], [0.0, 4.19, 29.32], [1.97, 0.01, 28.15], [3.94, 1.41, 26.64], [1.97, 0.02, 25.26], [3.94, 4.2, 23.9], [1.96, 0.01, 22.5], [3.93, 4.19, 21.1], [1.96, 0.0, 19.68], [3.93, 4.17, 18.33]], "relaxed_positions_A": [[0.0, 4.18, 6.52], [0.0, 1.39, 6.52], [1.97, 2.79, 6.52], [1.97, 0.0, 6.52], [1.97, 1.39, 8.49], [1.97, 4.18, 8.49], [0.0, 0.0, 8.49], [0.0, 2.79, 8.49], [0.0, 4.18, 10.46], [0.0, 1.39, 10.46], [1.97, 2.79, 10.46], [1.97, 0.0, 10.46], [1.97, 1.39, 12.45], [1.97, 4.18, 12.45], [-0.0, 0.0, 12.42], [-0.0, 2.79, 12.42], [-0.0, 4.18, 14.37], [-0.0, 1.4, 14.37], [1.97, 2.79, 14.44], [1.97, 0.0, 14.45], [1.97, 1.41, 16.4], [1.97, 4.17, 16.4], [-0.0, 0.0, 16.29], [-0.0, 2.79, 16.3], [0.0, 1.4, 29.28], [1.97, 2.79, 28.11], [3.94, 4.19, 26.61], [1.97, 2.79, 25.23], [3.94, 1.4, 23.87], [1.97, 2.79, 22.47], [3.94, 1.39, 21.08], [1.97, 2.79, 19.7], [3.94, 1.42, 18.33], [0.0, 4.18, 29.28], [1.97, 0.01, 28.11], [3.94, 1.4, 26.61], [1.97, 0.01, 25.23], [3.94, 4.19, 23.87], [1.97, 0.01, 22.46], [3.94, 4.19, 21.08], [1.97, 0.0, 19.65], [3.94, 4.15, 18.33]], "largest_force_eV_per_A": 0.059}, "run_times": ["structure search with the learned potential PET-MAD and D3 (42 atoms): 65 s on 16 vCPUs (AMD EPYC).", "r²SCAN+rVV10 relaxation of a slab in our DFT code, 3 runs (18 to 42 atoms): 17 to 365 s each on 16 vCPUs (AMD EPYC).", "r²SCAN+rVV10 single point of a slab in our DFT code, 3 runs (18 to 42 atoms): 12 to 223 s each on 16 vCPUs (AMD EPYC, Intel Xeon)."]}